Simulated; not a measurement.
{"formula": "SrPtGaGe2", "space_group": "I-4m2", "property": "orbital make-up of the electronic states", "method": {"name": "r²SCAN, with Löwdin's projections of the states", "program": "our DFT code", "known_error": "In our tests on 61 crystals, our DFT code and VASP agreed within 0.05 eV on a centre and 1 point on a share nine times in ten, but another choice of orbitals often changes a share by 10 to 60% of itself, and typically moves a centre by 0.1 eV, or by 0.3 for an early metal's d and 0.7 for a metal's p."}, "notes": ["Our DFT code projects the states on free atoms' orbitals, made orthogonal by Löwdin's method, and our own script averages over energy, so counts and shares are approximate.", "A shell's centre is the mean energy of the middle 80% of its filled states, over all its element's atoms, and its marks are the means around their 10% and 90% points. Its count includes its share of the bonds, so a formally empty shell has one too.", "Energies are from the Fermi level, and states are counted down to −12 eV, or −17 for Ga 4s, Ga 4p, Ge 4s and Ge 4p. A shell may have gaps between its marks, so its centre is a mean and needn't be a level. Weight in a distant band can pull a mark far out, and the centre too.", "Densities of states are of both spins, and are converged to about 5%, except beside narrow peaks and in dips. Those at the Fermi level are averaged over about 0.1 eV, so beside a steep edge they take in its tail.", "The rest of the states lies in shells that aren't named, such as most elements' outer s, or in no orbital, as between the atoms. Most metals' empty p shells aren't projected on, so their neighbours' counts and shares take in part of that weight.", "The empty d shell of Sr is projected on for the shares, and not for the counts.", "The d shell of Sr is wide enough to take in part of the neighbours' states, so its weight at the Fermi level can be too high.", "These states are calculated without spin–orbit coupling, which would split Pt 5d."], "structure": {"cell": {"a": 4.354, "c": 10.642}, "sites": [["Sr", "2a", 0, 0, 0], ["Pt", "2c", 0, 0.5, 0.25], ["Ga", "2d", 0, 0.5, 0.75], ["Ge", "4e", 0, 0, 0.3783]], "relaxed_in": "r²SCAN", "starting_structure": "a calculated one from the Alexandria database"}, "values": {"filled_shells": {"Pt 5d": {"electrons_per_atom": 9.1, "centre_eV": -3.47, "lower_mark_eV": -5.2, "upper_mark_eV": -1.6}, "Ga 4s": {"electrons_per_atom": 1.1, "centre_eV": -7.02, "lower_mark_eV": -11.2, "upper_mark_eV": -1.4}, "Ga 4p": {"electrons_per_atom": 2.2, "centre_eV": -4.63, "lower_mark_eV": -10.1, "upper_mark_eV": -1.2}, "Ge 4s": {"electrons_per_atom": 1.4, "centre_eV": -9.18, "lower_mark_eV": -11.3, "upper_mark_eV": -2.9}, "Ge 4p": {"electrons_per_atom": 3.0, "centre_eV": -3.72, "lower_mark_eV": -7.5, "upper_mark_eV": -0.9}}, "states_at_the_fermi_level_per_eV_per_atom": 0.24, "mean_states_per_eV_per_atom_in_ranges_from_the_fermi_level": {"−1.5 to 0 eV": 0.4, "−0.3 to 0 eV": 0.27, "0 to 0.3 eV": 0.24, "0 to 1.5 eV": 0.35}, "shares_at_the_fermi_level_percent": {"Ge 4p": 36, "Pt 5d": 19, "Sr 4d": 19, "Ga 4p": 8, "Ge 4s": 6, "Ga 4s": 5, "the rest": 8}, "states_at_the_fermi_level_per_eV_per_atom_of_its_element": {"Sr 4d": 0.22, "Pt 5d": 0.23, "Ga 4s": 0.065, "Ga 4p": 0.093, "Ge 4s": 0.037, "Ge 4p": 0.22}}, "ground_state": {"method": "r²SCAN", "program": "our DFT code", "energy_above_hull_meV_per_atom": 99, "magnetic_order": "none"}, "notes_on_the_results": {"notes": ["Within 1.5 eV of the Fermi level the density of states, per eV and atom and averaged over about 0.1 eV, is highest (0.62) at +1.10 eV. Within 1.5 eV of the Fermi level it is lowest (0.20) at +0.80 eV."]}, "run_times": {"this_property": ["Our DFT code, r²SCAN single point with density of states, 2 runs (5 atoms, 9×9×9 k-mesh, 16×16×16 k-mesh for the density of states): 56 to 59 s each on 4 vCPUs (AMD EPYC).", "Of these, the runs added for the analysis of the shells (methods run: r²SCAN) used 3.7 vCPU-minutes.", "Of these, the runs added for the analysis of the Fermi level (methods run: r²SCAN) used 3.9 vCPU-minutes.", "A calculation may also rest on runs that weren't added for it."]}}